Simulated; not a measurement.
{"formula": "RbKUBr6", "space_group": "P-31c", "property": "relaxed structure and formation energy", "method": {"name": "r²SCAN+U (U = 1 eV on uranium)", "program": "dft", "known_error": "On oxides and halides of Ce and uranium in our tests, it missed measured formation enthalpies by 0.04 eV per atom on average."}, "notes": ["A learned potential took the relaxation's first steps, and DFT finished it. No distortion of lower symmetry was looked for, except any that an order of spins or orbitals brings, so the crystal may be unstable against one.", "The values with spin–orbit coupling rest on a further run, with no atom moved and the spins started along c. All the others leave it out.", "The hull is built from a list of measured and predicted phases of these elements, in the same method. Most of those were relaxed by a learned potential and then loosely by DFT, which in a few left the potential's cell as it was.", "The energies of the metals with a U, and of O₂, F₂ and Cl₂, each have a shift that is fitted to measured formation enthalpies.", "The formation energy is relative to bcc Rb, bcc K, uranium's fitted energy and solid Br₂.", "Our list of phases has no other structure of this formula, so none was compared.", "The moments on uranium are the spins alone, without the orbital moment, which opposes the spin and is usually as large or larger. The real moments on uranium, and their order, may be quite different, or they may vanish.", "Uranium has no stable isotope, so this crystal is radioactive.", "The formation energy isn't corrected for spin–orbit coupling.", "In our tests on UO₂, CeO₂ and CeF₃, the gap in r²SCAN+U was about 1 to 3 eV too narrow (against the measured gaps in Chen and Kaltsoyannis, J. Phys. Chem. C 126, 11426, 2022; Lukens et al., Chemical Science, 2023; and Itoh et al., Journal of Luminescence, 2009).", "With spin–orbit coupling a gap in r²SCAN+U is usually too narrow, so it needn't be nearer the real one than the gap without.", "r²SCAN+U can choose the wrong magnetic order, or give one to a crystal that really has none."], "caution": "Some of these results are doubtful; see the notes after them.", "values": {"formation_energy_eV_per_atom": -1.82, "energy_above_hull_meV_per_atom": 27, "band_gap_eV": 1.83, "gap_is_direct": true, "least_direct_gap_eV": 1.83, "density_g_per_cm3": 3.64, "volume_Å3_per_atom": 42.67, "magnetic_order": "ferromagnetic", "kind_of_order_is_decided_in_this_method": false, "net_moment_μB_per_formula_unit": 2.0, "band_gap_with_spin_orbit_eV": 1.48, "dimensions_of_bonding": 3, "is_polar": false, "nearest_neighbours_Å": {"U–Br": 2.8, "K–Br": 3.29, "Rb–Br": 3.46}, "neighbours": {"Rb": "6 Br at 3.46 Å [RbBr₆ octahedron, angles 84 to 96°]", "K": "6 Br at 3.29 Å [KBr₆ octahedron, angles 73 to 98°]", "U": "6 Br at 2.80 Å [UBr₆ octahedron]", "Br": "1 U at 2.80 Å, 1 K at 3.29 Å and 1 Rb at 3.46 Å"}, "lowest_mixture_of_other_formulas": [{"formula": "K2UBr6", "space_group": "P2_1/c", "share_of_atoms": 0.5, "formation_energy_eV_per_atom": -1.836, "structure_is_from": "Alexandria"}, {"formula": "Rb2UBr6", "space_group": "P2_1/c", "share_of_atoms": 0.5, "formation_energy_eV_per_atom": -1.859, "structure_is_from": "Alexandria"}], "energy_above_that_mixture_meV_per_atom": 27}, "structure": {"cell": {"a": 8.057, "c": 13.664}, "sites": [["Rb", "2b", 0, 0, 0], ["K", "2c", "1/3", "2/3", 0.25], ["U", "2d", "2/3", "1/3", 0.25], ["Br", "12i", 0.0465, 0.3891, 0.6309]], "relaxed_in": "r²SCAN+U (U = 1 eV on uranium)", "before_relaxation": {"source": "a calculated one from the Alexandria database", "space_group": "P-31c", "cell": {"a": 8.126, "c": 14.031}, "sites": [["Rb", "2b", 0, 0, 0], ["K", "2c", "1/3", "2/3", 0.25], ["U", "2d", "2/3", "1/3", 0.25], ["Br", "12i", 0.0502, 0.3897, 0.6343]]}}, "notes_on_the_results": {"notes": ["The magnetic order is undecided, since the lowest states are too close to rank with confidence. The spins lie 8.1 Å or more apart and hardly couple, so they would be paramagnetic at all but the lowest temperatures.", "Occupations of the f shells' natural orbitals, out of 1 for each spin, with U = 1 eV on uranium: U, majority 1.00 × 2, 0.15 × 2, 0.07, 0.04 × 2 and minority 0.09 × 2, 0.08, 0.04 × 2, 0.03, 0.00. These 5f orbitals are found without spin–orbit coupling, which would mix them, so the real states are combinations of them.", "The electrons with a U may settle in several states, and this is the lowest that a search found in this cell.", "The band gap is direct, at M. Both edges of the gap belong to the majority spin."]}, "run_times": {"relaxation_and_ground_state": ["The learned potential PET-OMat, first guess at the structure, which DFT may not use (18 atoms): 18 s on 4 vCPUs (Intel Xeon).", "r²SCAN+U single point, 8 runs (18 atoms): from 19 s (12 k-points, light settings) to 2.1 min (18 k-points, spin-polarised) on 4 vCPUs (Intel Xeon), summing to 8.3 min.", "r²SCAN+U single point, 4 runs (36 atoms, spin-polarised, light settings): from 29 s (9 k-points) to 82 s (16 k-points) on 16 vCPUs (Intel Xeon), summing to 3.4 min.", "r²SCAN+U search for the lowest filling of the orbitals, 2 runs (18 atoms, spin-polarised, light settings): 23 s (4 k-points) and 50 s (2×2×2 k-mesh) on 4 vCPUs (Intel Xeon).", "r²SCAN+U relaxation, 3 runs (18 atoms, spin-polarised): from 55 s (75 k-points, 2 steps) to 2.3 min (18 k-points, 9 steps) on 16 vCPUs, summing to 4.5 min.", "r²SCAN+U single point with band energies, 3 runs (18 atoms, spin-polarised): from 28 s (12 k-points, bands at 13 k-points) to 59 s (75 k-points, bands at 31 k-points) on 16 vCPUs (Intel Xeon), summing to 2.3 min.", "r²SCAN+U+SOC single point with band energies, 2 runs (18 atoms, 12 k-points): 3.4 min (bands at 13 k-points) and 15 min (with a search for the band edges over many further k-points) on 16 vCPUs (Intel Xeon).", "Together these used 8.3 vCPU-hours."]}}